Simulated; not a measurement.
{"formula": "BaPdSc2Se4", "space_group": "Cmcm", "property": "Bader charges", "method": {"name": "r²SCAN, with Bader's analysis of the density", "program": "our DFT code", "known_error": "In our tests on over 100 crystals, our DFT code's and VASP's mean charges of an element differed by 0.01 e in the median, and by about 0.3 e at most, in perchlorates, where our DFT code's match a calculation with all the electrons."}, "notes": ["Sites are numbered by element in the order of the structure's list, and are given only where an element's atoms differ by 0.05 e or more.", "A Bader charge is not an oxidation state: in a salt it's usually smaller, and in an alloy it also counts how the atoms share the space.", "Our own script averages the atoms' charges, and gives any maximum of the density on a bond between two like atoms of a non-metal or metalloid to those atoms."], "values": {"mean_charges_e": {"Ba": 1.41, "Pd": -0.24, "Sc": 1.78, "Se": -1.19}, "charges_of_unlike_sites_e": {"Se1": -1.34, "Se2": -1.06, "Se3": -1.17}, "mean_basin_volumes_Å3": {"Ba": 25.6, "Pd": 19.9, "Sc": 11.5, "Se": 30.8}}, "structure": {"cell": {"a": 4.052, "b": 13.58, "c": 13.927}, "sites": [["Ba", "4c", 0, 0.1227, 0.25], ["Pd", "4c", 0, 0.8421, 0.25], ["Sc", "8f", 0, 0.369, 0.0737], ["Se", "4a", 0, 0, 0], ["Se", "4c", 0, 0.4496, 0.25], ["Se", "8f", 0, 0.2639, 0.6009]], "relaxed_in": "r²SCAN", "starting_structure": "a calculated one from the Alexandria database"}, "ground_state": {"method": "r²SCAN", "program": "our DFT code", "energy_above_hull_meV_per_atom": 101, "magnetic_order": "none"}, "notes_on_the_results": {"notes": ["The remaining notes are on the crystal's structure and ground state.", "At its size, the gap in r²SCAN is typically 20 to 40% too narrow, by our tests, and can be under half the real one."]}, "run_times": {"this_property": ["Our DFT code, r²SCAN single point with Bader charges (16 atoms, 96 k-points): 50 s on 4 vCPUs (AMD EPYC)."]}}